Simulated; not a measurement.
{"formula": "La5AgPb3", "space_group": "P6_3/mcm", "property": "a calculation that gave no result", "of": {"calculation": "magnetocrystalline anisotropy", "settings": {"functional": "r2SCAN", "self-consistent": false}}, "method": {"name": "magnetocrystalline anisotropy, for the crystal as relaxed in r²SCAN", "program": "dft"}, "notes": ["The remaining notes are on the crystal's structure and ground state.", "r²SCAN can give a metal moments that are too large, or that the real one lacks, and can choose the wrong order."], "structure": {"cell": {"a": 9.856, "c": 6.973}, "sites": [["La", "4d", "1/3", "2/3", 0], ["La", "6g", 0.2739, 0, 0.25], ["Ag", "2b", 0, 0, 0], ["Pb", "6g", 0.6232, 0, 0.25]], "relaxed_in": "r²SCAN", "starting_structure": "a calculated one from the Materials Project"}, "ground_state": {"method": "r²SCAN", "program": "dft", "energy_above_hull_meV_per_atom": 19, "magnetic_order": "ferromagnetic"}, "notes_on_the_results": {"notes": ["The anisotropy is not settled, since the spins' response to spin–orbit coupling could not be solved."]}, "run_times": {"this_calculation": ["r²SCAN single point with force-theorem magnetic anisotropy, stopped by an error (18 atoms, 96 k-points, spin-polarised): 2.1 min on 16 vCPUs (AMD EPYC)."]}}